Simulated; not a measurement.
{"formula": "Cs2S2O6", "space_group": "P6_3mc", "property": "piezoelectric response", "method": {"name": "r²SCAN, from the Berry phases and stresses of strained cells, the Born charges and the vibrations at Γ, at 0 K", "program": "dft", "known_error": "In our tests of r²SCAN on three crystals like wurtzite, d₃₃ was 2 to 20% from the measured one, and a soft crystal's coefficients, or those whose electrons' and atoms' parts largely cancel, can be much further off."}, "notes": ["The coefficients are the independent ones of one domain, in Voigt's notation, with x along a and y in the plane of a and b. e is for a held strain, and d for a free crystal. Both change sign in the inverted crystal.", "The remaining notes are on the crystal's structure and ground state.", "The gap in r²SCAN is typically 20 to 30% too narrow, by our tests."], "structure": {"cell": {"a": 6.349, "c": 11.672}, "sites": [["Cs", "2a", 0, 0, 0], ["Cs", "2b", "1/3", "2/3", 0.2395], ["S", "2b", "1/3", "2/3", 0.7207], ["S", "2b", "1/3", "2/3", 0.9053], ["O", "6c", 0.2044, 0.7956, 0.6909], ["O", "6c", 0.4619, 0.5381, 0.9376]], "relaxed_in": "r²SCAN", "starting_structure": "a measured one from the Crystallography Open Database"}, "values": {"largest_longitudinal_e_C_per_m2": 0.35, "largest_longitudinal_d_pC_per_N": 24.2, "largest_shear_d_pC_per_N": 19.7, "size_of_hydrostatic_d_pC_per_N": 21.1, "largest_longitudinal_g_mV_m_per_N": 373, "largest_thickness_coupling_k2_percent": 12.1, "largest_shear_thickness_coupling_k2_percent": 5.5, "largest_clamped_film_e31f_C_per_m2": 0.17, "largest_harvesting_figure_GPa": 0.53, "e_C_per_m2": {"e15": 0.0, "e31": 0.12, "e33": 0.35}, "d_pC_per_N": {"d15": 0.2, "d31": -1.5, "d33": 24.2}, "elastic_constants_GPa": {"C11": 32.8, "C12": 16.7, "C13": 8.0, "C33": 15.3, "C44": 9.0}}, "ground_state": {"method": "r²SCAN", "program": "dft", "energy_above_hull_meV_per_atom": 18, "magnetic_order": "none"}, "notes_on_the_results": {"notes": ["The longitudinal e is largest in size along c, at +0.35 C/m². Of that, −0.03 comes from the electrons with the atoms held, and +0.38 from the atoms' shifts, to which the vibration at 63 cm⁻¹ (40% Cs, 36% O and 24% S, by kinetic energy) gives +0.34.", "A plate's most nearly longitudinal thickness vibration has a coupling k² of up to 12.1%, with the plate's normal along c. Along it, the static permittivity with the cell held is 6.4, and the stiffness against stretching is 15 GPa. A shear thickness vibration's k² is up to 5.5%, with the normal along any direction 30° from c. Its motion is along (x, y, z) = (0.71, 0.00, −0.70) if the normal lies between x and z, with an e of 0.15 C/m² in size and a stiffness at zero field of 7.0 GPa. The static permittivity along that normal is 6.1.", "In a film that its substrate holds in the plane, the transverse coefficient e₃₁,f, which is the charge on its faces for a stretch in the plane, is up to 0.17 C/m² in size, with the film's normal along any direction 49° from c. With that normal, e₃₁,f is +0.17 C/m² for a stretch along (x, y, z) = (−0.66, 0.00, 0.75) if the normal lies between x and z, against +0.04 for one across that. Of the +0.17, 0.00 comes from the electrons with the atoms held, and +0.17 from the atoms' shifts, to which the vibration at 63 cm⁻¹ (40% Cs, 36% O and 24% S, by kinetic energy) gives +0.17. The harvesting figure e₃₁,f²/ε is up to 0.53 GPa, with the normal along any direction 51° from c, where the film's relative permittivity is 5.8.", "In size, the largest longitudinal d is 24.2 pC/N, along c. The largest voltage coefficient g of a plate with electrodes on its faces, which is d over the free crystal's permittivity, both along its normal, is 373 mV m/N, along c. The largest shear coefficient of any cut is 19.7 pC/N in size, with the field along any direction 35° from c, and the shear in a plane that contains the field. The hydrostatic coefficient, which is the polarisation that an equal pressure on all sides gives, is 21.1 pC/N in size. For a field along the polar axis, in whichever sense gives the larger result, the least of the three principal strain coefficients is −1.5 pC/N."]}, "run_times": {"this_property": ["r²SCAN DFPT Γ-point phonons, permittivity and Born charges with their ground state (20 atoms, 32 k-points, further k-points of its own for the field's response): 44 s on 16 vCPUs (AMD EPYC).", "r²SCAN single point with Berry-phase polarisation, 5 runs (20 atoms, 48 k-points): 13 to 25 s each on 4 vCPUs (AMD EPYC), summing to 90 s.", "Together these used 18 vCPU-minutes."]}}